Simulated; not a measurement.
{"formula": "NaTlFe2I8", "space_group": "C2/m", "property": "magnetic ground state among collinear orders", "method": {"name": "r²SCAN+U+rVV10 (U = 2.5 eV on Fe)", "program": "dft", "known_error": "On oxides and halides with a U in our tests, it told rightly whether a magnet has a net moment or is an antiferromagnet in 158 of 184, missed measured ordered moments by 0.3 μB on average, and gave an order to 10 of 11 that really have none. Its competing phases and elements may have used any of our builds. Put on one zero, their energies agreed within 0.13 meV per atom in nine of ten, but about one magnetic run in fifty ended in another state."}, "notes": ["The moments are spins alone, and a site's is that within a sphere whose radius is about 0.4 of its atom's shortest bond.", "A label such as I1 counts that element's sites, in the structure's order.", "The values with spin–orbit coupling rest on a further run, with no atom moved and the spins started along c. All the others leave it out.", "In our tests on five chlorides and bromides, the gap in r²SCAN with a U was up to 1.5 eV too narrow.", "With spin–orbit coupling a gap in r²SCAN+U+rVV10 is usually too narrow, so it needn't be nearer the real one than the gap without."], "caution": "Some of these results are doubtful; see the notes after them.", "values": {"magnetic_order": "antiferromagnetic", "kind_of_order_is_decided_in_this_method": true, "net_moment_μB_per_formula_unit": 0.0, "site_moments_μB": {"Fe": [3.83, -3.83], "I1": [0.13, -0.13], "I2": [0.12, -0.12], "I3": [0.1, -0.1]}, "with_spin_orbit": {"sizes_of_spin_moments_μB": {"Fe": 3.81}}, "without_it_on_the_same_k_points": {"sizes_of_spin_moments_μB": {"Fe": 3.83}}, "list_of_orders": [{"order": "the ground state's order (spins opposed in all of the Fe–Fe pairs at 5.53 Å, none at 5.82 Å and half at 6.88 Å)", "energy_meV_per_magnetic_atom": -10.8}, {"order": "spins opposed in all of the Fe–Fe pairs at 5.53 Å, all at 5.82 Å and half at 6.88 Å", "energy_meV_per_magnetic_atom": -9.6}, {"order": "spins opposed in all of the Fe–Fe pairs at 5.53 Å, all at 5.82 Å and all at 6.88 Å", "energy_meV_per_magnetic_atom": -9.3}, {"order": "spins opposed in none of the Fe–Fe pairs at 5.53 Å, all at 5.82 Å and all at 6.88 Å", "energy_meV_per_magnetic_atom": -8.9}, {"order": "parallel spins", "energy_meV_per_magnetic_atom": 0}]}, "structure": {"cell": {"a": 11.914, "b": 8.468, "c": 9.938, "beta": 94.17}, "sites": [["Na", "2a", 0, 0, 0], ["Tl", "2c", 0, 0, 0.5], ["Fe", "4i", 0.3851, 0, 0.2314], ["I", "4i", 0.2625, 0, 0.0117], ["I", "4i", 0.287, 0, 0.4502], ["I", "8j", 0.017, 0.2573, 0.2326]], "relaxed_in": "r²SCAN+U+rVV10 (U = 2.5 eV on Fe)", "starting_structure": "a calculated one from the Alexandria database"}, "ground_state": {"method": "r²SCAN+U+rVV10", "program": "dft", "energy_above_hull_meV_per_atom": 89}, "notes_on_the_results": {"notes": ["By their coarse meshes of k-points, the list's energies can be several meV off.", "Spins are opposed in all of the Fe–Fe pairs at 5.52 Å and in none at 5.82 Å. The spins form (1 1 −1) layers 1.8 to 4.0 Å apart, two up and two down.", "This is the lowest state found from 13 collinear starts. The list's distances and energies, per Fe, are from rougher runs with fewer k-points, on the structure relaxed from parallel spins. With the two compared states relaxed and with the full k-points, this state lies 10.9 meV per Fe below parallel spins. The list leaves out further states, from −8.7 up.", "In its magnetic order, a distortion shifts atoms by up to 0.01 Å, which is averaged out in the structure that is given.", "The ground state's band edges weren't searched for again with spin–orbit coupling, so its gap with that may be too wide."]}}